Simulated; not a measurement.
{"formula": "Rb3Sb2Br9", "space_group": "P-3m1", "property": "formation and cohesive energy", "units": {"formation energy": "eV per atom", "cohesive energy": "eV per atom"}, "notes": ["These energies are for 0 K, without zero-point motion, and without spin–orbit coupling unless their method names it.", "The starting structure is a calculated one from the Materials Project, with 14 atoms in the primitive cell.", "A method without structure_from relaxed the crystal itself. Its time sums all of its runs on this crystal, with any search of magnetic orders. A method with structure_from starts from that ground state, whose runs its time leaves out, and so does one with relaxed_again_from, which then relaxes the crystal by its own method. Runs on elements and free atoms, which many crystals share, are mostly left out too. Machines differ, so like runs' times can differ severalfold. K-points are counted before symmetry."], "calculated": {"the local density approximation": [{"method": "LDA", "program": "our DFT code", "notes": ["Its PAW files were made for PBE, and in tests two programs' LDA formation energies typically differed by 0.01 eV per atom, and by 0.02 in oxides."], "values": {"formation energy": -1.12}, "vCPU_hours": 0.11, "longest_run": "Our DFT code, LDA single point with band energies (14 atoms, 18 k-points, bands at 35 k-points): 19 s on 4 vCPUs (Intel Xeon)"}], "GGAs": [{"method": "AM05", "program": "VASP 6.6.1", "values": {"formation energy": -1.126}}, {"method": "BLYP", "program": "our DFT code", "values": {"formation energy": -1.179}, "vCPU_hours": 0.13, "longest_run": "Our DFT code, BLYP relaxation (14 atoms, 18 k-points, 11 steps): 43 s on 4 vCPUs (Intel Xeon)"}, {"method": "PBE", "program": "VASP 6.6.1", "values": {"formation energy": -1.154}}, {"method": "PBE", "program": "our DFT code", "values": {"formation energy": -1.157}, "vCPU_hours": 0.12, "longest_run": "Our DFT code, PBE relaxation (14 atoms, 18 k-points, 9 steps): 31 s on 4 vCPUs (Intel Xeon)"}, {"method": "PBEsol", "program": "our DFT code", "values": {"formation energy": -1.132}, "vCPU_hours": 0.12, "longest_run": "Our DFT code, PBEsol single point with band energies (14 atoms, 18 k-points, bands at 44 k-points): 28 s on 4 vCPUs (Intel Xeon)"}, {"method": "PBEsol", "program": "VASP 6.6.1", "values": {"formation energy": -1.13}}, {"method": "revPBE", "program": "our DFT code", "values": {"formation energy": -1.156}, "vCPU_hours": 0.13, "longest_run": "Our DFT code, revPBE relaxation (14 atoms, 18 k-points, 10 steps): 44 s on 4 vCPUs (Intel Xeon)"}, {"method": "RPBE", "program": "our DFT code", "values": {"formation energy": -1.16}, "vCPU_hours": 0.13, "longest_run": "Our DFT code, RPBE single point with band energies (14 atoms, 18 k-points, bands at 35 k-points): 28 s on 4 vCPUs (Intel Xeon)"}], "GGAs with dispersion forces": [{"method": "BEEF-vdW", "program": "VASP 6.6.1", "values": {"formation energy": -1.201}}, {"method": "optB86b-vdW", "program": "VASP 6.6.1", "values": {"formation energy": -1.167}}, {"method": "optB88-vdW", "program": "VASP 6.6.1", "values": {"formation energy": -1.188}}, {"method": "PBE+D3", "program": "our DFT code", "values": {"formation energy": -1.163}, "vCPU_hours": 0.15, "longest_run": "Our DFT code, PBE+D3 relaxation (14 atoms, 18 k-points, 9 steps): 33 s on 4 vCPUs (Intel Xeon)"}, {"method": "rev-vdW-DF2", "program": "VASP 6.6.1", "values": {"formation energy": -1.156}}, {"method": "revPBE+D3", "program": "our DFT code", "values": {"formation energy": -1.176}, "vCPU_hours": 0.11, "longest_run": "Our DFT code, revPBE+D3 single point with band energies (14 atoms, 18 k-points, bands at 44 k-points): 27 s on 4 vCPUs (Intel Xeon)"}, {"method": "rVV10", "program": "VASP 6.6.1", "values": {"formation energy": -1.141}}, {"method": "vdW-DF-cx", "program": "VASP 6.6.1", "values": {"formation energy": -1.161}}, {"method": "vdW-DF2", "program": "VASP 6.6.1", "values": {"formation energy": -1.196}}, {"method": "vdW-DF3-opt2", "program": "VASP 6.6.1", "values": {"formation energy": -1.148}}], "meta-GGAs": [{"method": "LAK", "program": "VASP 6.6.1", "values": {"formation energy": -1.25}}, {"method": "MS2", "program": "VASP 6.6.1", "values": {"formation energy": -1.183}}, {"method": "revTPSS", "program": "VASP 6.6.1", "notes": ["In our tests this functional took one or more elements, which it isn't run on, to energies that seem too low by over 0.1 eV per atom. A compound could do the same."], "values": {"formation energy": -1.197}}, {"method": "r²SCAN", "program": "our DFT code", "values": {"formation energy": -1.287, "cohesive energy": 2.67}, "vCPU_hours": 0.23, "longest_run": "Our DFT code, r²SCAN single point (14 atoms, 18 k-points, spin-polarised): 45 s on 4 vCPUs (Intel Xeon)"}, {"method": "r²SCAN", "program": "VASP 6.6.1", "values": {"formation energy": -1.289, "cohesive energy": 2.66}}, {"method": "r²SCAN", "program": "ABINIT 10.8.3", "values": {"formation energy": -1.287}}, {"method": "r²SCAN+D3", "program": "our DFT code", "values": {"formation energy": -1.285}, "vCPU_hours": 0.14, "longest_run": "Our DFT code, r²SCAN+D3 relaxation (14 atoms, 18 k-points, 6 steps): 24 s on 4 vCPUs (Intel Xeon)"}, {"method": "r²SCAN+D4", "program": "our DFT code", "values": {"formation energy": -1.277}, "vCPU_hours": 0.14, "longest_run": "Our DFT code, r²SCAN+D4 relaxation (14 atoms, 18 k-points, 6 steps): 25 s on 4 vCPUs (Intel Xeon)"}, {"method": "r²SCAN+rVV10", "program": "our DFT code", "values": {"formation energy": -1.274, "cohesive energy": 2.8}, "vCPU_hours": 0.26, "longest_run": "Our DFT code, r²SCAN+rVV10 relaxation (14 atoms, 18 k-points, 8 steps): 70 s on 4 vCPUs (Intel Xeon)"}, {"method": "r²SCAN+rVV10, corrected for spin–orbit coupling", "program": "our DFT code", "structure_from": "r²SCAN+rVV10", "spin_orbit_shift_from": {"formation energy": "r²SCAN+rVV10+SOC in our DFT code"}, "values": {"formation energy": -1.268}, "vCPU_hours": 0.1, "longest_run": "Our DFT code, r²SCAN+rVV10+SOC single point with band energies (14 atoms, 18 k-points, bands at 10 k-points): 15 s on 16 vCPUs (Intel Xeon)"}, {"method": "r²SCAN, corrected for spin–orbit coupling", "program": "our DFT code", "structure_from": "r²SCAN", "spin_orbit_shift_from": {"formation energy": "r²SCAN+SOC in our DFT code"}, "values": {"formation energy": -1.28}, "vCPU_hours": 0.2, "longest_run": "Our DFT code, r²SCAN+SOC single point with band energies (14 atoms, 18 k-points, with a search for the band edges over many further k-points): 37 s on 16 vCPUs (Intel Xeon)"}], "hybrid functionals": [{"method": "HSE06", "program": "our DFT code", "values": {"formation energy": -1.229}, "vCPU_hours": 0.6, "longest_run": "Our DFT code, r²SCAN single point (14 atoms, 18 k-points, spin-polarised): 45 s on 4 vCPUs (Intel Xeon)"}, {"method": "HSE06", "program": "VASP 6.6.1", "values": {"formation energy": -1.229}}, {"method": "HSE06+D3", "program": "our DFT code", "values": {"formation energy": -1.245}, "vCPU_hours": 0.47, "longest_run": "Our DFT code, r²SCAN+rVV10 relaxation (14 atoms, 18 k-points, 8 steps): 70 s on 4 vCPUs (Intel Xeon)"}, {"method": "HSEsol", "program": "our DFT code", "values": {"formation energy": -1.223}, "vCPU_hours": 1.3, "longest_run": "Our DFT code, HSEsol relaxation (14 atoms, 18 k-points, 7 steps): 3.1 min on 16 vCPUs (AMD EPYC)"}, {"method": "PBE0", "program": "our DFT code", "values": {"formation energy": -1.237}, "vCPU_hours": 0.71, "longest_run": "Our DFT code, PBE0 relaxation (14 atoms, 18 k-points, 7 steps): 91 s on 16 vCPUs (Intel Xeon)"}, {"method": "r²SCAN0", "program": "our DFT code", "values": {"formation energy": -1.314}, "vCPU_hours": 0.76, "longest_run": "Our DFT code, r²SCAN0 relaxation (14 atoms, 18 k-points, 7 steps): 62 s on 16 vCPUs (AMD EPYC)"}, {"method": "r²SCANh", "program": "our DFT code", "values": {"formation energy": -1.301}, "vCPU_hours": 0.43, "longest_run": "Our DFT code, r²SCAN single point (14 atoms, 18 k-points, spin-polarised): 45 s on 4 vCPUs (Intel Xeon)"}, {"method": "HSE06, corrected for spin–orbit coupling", "program": "our DFT code", "structure_from": "HSE06", "spin_orbit_shift_from": {"formation energy": "r²SCAN+SOC in our DFT code"}, "values": {"formation energy": -1.222}, "vCPU_hours": 0.8, "longest_run": "Our DFT code, HSE06+SOC single point with band energies (14 atoms, 9 k-points, bands at 2 k-points): 80 s on 32 vCPUs (AMD EPYC)"}]}, "without_a_value": [{"methods": ["SCAN in VASP"], "why": "Our set-up doesn't run it."}, {"methods": ["B3LYP in our DFT code"], "why": "It ran, and gave no value of this that we count. Its report says: Elemental Sb couldn't be calculated in B3LYP, so there is no formation energy."}, {"methods": ["r²SCAN-L in VASP"], "why": "Our set-up doesn't run it."}, {"methods": ["OFR2 in VASP"], "why": "Our set-up doesn't run it."}]}